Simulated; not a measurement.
{"formula": "C15H14F3N3O3", "space_group": "P-1", "property": "refractive index and optical absorption", "method": {"name": "r²SCAN+rVV10 by independent particles, moved to HSE06's gap, without excitons, local fields, phonons or spin–orbit coupling", "program": "dft", "known_error": "In our tests on three crystals of molecules or rare-gas atoms the refractive index was 6 to 9% too high, partly because their relaxed cells are denser than the measured ones."}, "notes": ["Local fields, which are strong in a molecule or a molecular ion, would lower the index most along its bonds, and can halve the birefringence, though they hardly changed a carbonate's.", "The onsets rest on HSE06's gap, which is too narrow in such crystals, and leave out excitons, which lower a real edge and so take back much of that error, or reverse it. In our two tests, that gap lay 0.3 and 0.4 eV above the measured edge of absorption.", "Coordinates of k are in the reciprocal axes of the conventional cell.", "The remaining notes are on the crystal's structure and ground state.", "In a crystal of molecules, the gap in r²SCAN+rVV10 was typically 35 to 45% narrower than by G₀W₀ in our tests."], "caution": "Some of these results are doubtful; see the notes after them.", "values": {"refractive_index_at_long_wavelengths": 1.65, "electronic_permittivity": 2.71, "refractive_index_at_589_nm": 1.67, "refractive_index_at_589_nm_by_polarisation": {"at 14° from c": 1.51, "at 5° from a": 1.69, "at 30° from b": 1.81}, "birefringence_at_long_wavelengths": 0.278, "birefringence_at_589_nm": 0.305, "abbe_number": 33, "onset_of_direct_absorption_at_1_per_μm_eV": 3.79, "onset_above_band_gap_eV": 0.03, "onset_of_direct_absorption_at_10_per_μm_eV": 4.87, "direct_absorption_at_589_nm_per_μm": 0, "efficiency_of_an_ideal_solar_cell_0.5_μm_thick_by_direct_absorption_percent": 0.2}, "structure": {"cell": {"a": 6.156, "b": 9.426, "c": 13.139, "alpha": 74.94, "beta": 83.81, "gamma": 83.05}, "sites": [["C", "2i", 0.0093, 0.3164, 0.2833], ["C", "2i", 0.0195, 0.9403, 0.6332], ["C", "2i", 0.0358, 0.1526, 0.0854], ["C", "2i", 0.0535, 0.5591, 0.7616], ["C", "2i", 0.1294, 0.3236, 0.6383], ["C", "2i", 0.1294, 1.0103, 0.1278], ["C", "2i", 0.131, 0.4085, 0.8116], ["C", "2i", 0.1909, 0.832, 0.9137], ["C", "2i", 0.207, 0.0731, 0.8349], ["C", "2i", 0.251, 0.3229, 0.7348], ["C", "2i", 0.2824, 0.436, 0.5691], ["C", "2i", 0.3239, 0.1492, 0.359], ["C", "2i", 0.319, 0.6859, 0.9592], ["C", "2i", 0.3437, 0.981, 0.3871], ["C", "2i", 0.435, 0.4009, 0.6609], ["H", "2i", -0.0094, 0.3498, 0.8513], ["H", "2i", 0.0464, 0.6434, 0.3565], ["H", "2i", 0.1339, 0.2445, 0.055], ["H", "2i", 0.1575, 0.2167, 0.6192], ["H", "2i", 0.2057, 0.5492, 0.5525], ["H", "2i", 0.242, 0.4071, 0.8716], ["H", "2i", 0.3064, 0.987, 0.1294], ["H", "2i", 0.3552, 0.4119, 0.4954], ["H", "2i", 0.3414, 0.1942, 0.4262], ["H", "2i", 0.4183, 0.9375, 0.3211], ["H", "2i", 0.4279, 0.93, 0.4578], ["H", "2i", 0.4383, 0.1949, 0.2931], ["H", "2i", 0.4245, 0.6777, 0.3496], ["H", "2i", 0.4912, 0.4933, 0.6832], ["O", "2i", 0.1189, 0.9426, 0.4087], ["O", "2i", 0.2137, 0.9458, 0.6365], ["O", "2i", 0.3389, 0.1797, 0.7955], ["N", "2i", 0.0099, 0.8969, 0.1683], ["N", "2i", 0.0968, 0.1815, 0.3298], ["N", "2i", 0.3151, 0.9423, 0.8753], ["F", "2i", 0.1902, 0.5751, 0.9905], ["F", "2i", 0.4191, 0.6925, 0.044], ["F", "2i", 0.4768, 0.6493, 0.8889]], "relaxed_in": "r²SCAN+rVV10", "starting_structure": "a measured one from the Crystallography Open Database"}, "ground_state": {"method": "r²SCAN+rVV10", "program": "dft", "energy_above_hull_meV_per_atom": 363, "magnetic_order": "none"}, "notes_on_the_results": {"notes": ["Every transition is moved up by 0.95 eV, which makes the least direct gap 3.79 eV, as in HSE06. The band gap in HSE06 is 3.76 eV, and without phonons nothing is absorbed between the two.", "The transition across r²SCAN+rVV10's least direct gap, at a point near k = (0.02, 0.15, −0.07), is weak: its Kane energy 2|p|²/m is 0.03 eV, as a mean over polarisations. The first transition at that point whose mean Kane energy is 1 eV or more lies 2.25 eV higher.", "Some polarisation reaches 1 per μm at 3.79 eV, but from 4.23 to 4.67 eV none does, and only at 4.85 eV do they all. The first polarisation lies at 31° from c and the last at 12° from c, 38° apart. In between, the strongest absorption falls back to 0.00 per μm, at 4.38 eV.", "Up to 11 eV, the mean ε₂, smoothed by 0.1 eV, has peaks of 1.5 at 5.0 eV, 4.0 at 6.1 eV, 1.6 at 6.9 eV and 3.1 at 8.0 eV.", "A weaker band lies below the main absorption, and the onset at 1 per μm may be either's.", "The remaining notes are on the crystal's structure and ground state.", "Its volume ends 5% smaller than in the measured structure from which it began. The calculation leaves out thermal and zero-point expansion."]}, "run_times": {"this_property": ["HSE06 single point with band energies (76 atoms, 12 k-points, bands at 5 k-points): 82 s on 32 vCPUs (Intel Xeon).", "r²SCAN+rVV10 single point with independent-particle optics (76 atoms, 24 k-points, 12-point k-mesh for the optics, 307 bands, k·p interpolation between the k-points): 35 s on 16 vCPUs (AMD EPYC).", "r²SCAN+rVV10 single point with independent-particle optics (76 atoms, 24 k-points, 1 k-point for the optics, 105 empty bands): 38 s on 16 vCPUs (AMD EPYC).", "Together these used 63 vCPU-minutes."]}}